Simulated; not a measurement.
{"formula": "FePd3", "space_group": "I4/mmm", "property": "surface energy and work function", "of": {"face": "(1 0 1)", "termination": "half a plane of Fe, with Pd at 0.87 Å beneath it as cut"}, "method": {"name": "r²SCAN on a slab", "program": "dft", "known_error": "In our r²SCAN tests on four faces of Fe and Ni, work functions were 0.25 to 1.0 eV too low, and Fe's mean surface energy matched measurement; other magnets' are untested."}, "notes": ["The slab was started in the crystal's magnetic order, and no other was tried at the face.", "The surface stress is rough: in our test on one face of a metal, it went from 0.8 to 1.9 N/m with the mesh and the thickness.", "The moments are sizes, for each element's outermost atoms, however deep those lie. Each is within a sphere whose radius is about 0.4 of its atom's shortest bond, so a change in that bond at the face changes the value by that alone.", "The cut leaves half of one plane on each side, and a face that ends in a whole plane can have very different values.", "The cut breaks 36.1 Fe–Pd (2.72 to 2.75 Å) and 24.1 Pd–Pd (2.72 to 2.75 Å) bonds per nm², for the two new faces together.", "The slab is bare and stoichiometric. A learned potential (PET-OMat) chose its cut and starting positions, from which r²SCAN relaxed it. A reconstruction may have been missed, and no other thickness was tried.", "The remaining notes are on the crystal's structure and ground state.", "r²SCAN puts the magnetic metals Cr, Fe and Co too low in energy beside many of their compounds, so one that has been made can seem unstable, most of all where that element is among its competing phases.", "r²SCAN can give a metal moments that are too large, or that the real one lacks, and can choose the wrong order."], "caution": "The crystal's structure or ground state is in some doubt; see the notes after the results.", "values": {"surface_energy_J_per_m2": 1.95, "work_function_eV": 4.36, "tensile_surface_stress_averaged_over_directions_N_per_m": 1.0, "outer_atoms_move_out_from_slab_middle_A": {"Fe": -0.35}, "moment_within_spheres_of_topmost_atoms_μB": {"Fe": 3.49, "Pd": 0.33}, "their_moment_within_spheres_in_the_crystal_μB": {"Fe": 3.52, "Pd": 0.31}}, "structure": {"cell": {"a": 3.882, "c": 7.638}, "sites": [["Fe", "2a", 0, 0, 0], ["Pd", "2b", 0, 0, 0.5], ["Pd", "4d", 0, 0.5, 0.25]], "relaxed_in": "r²SCAN", "starting_structure": "a calculated one from the Alexandria database", "slab": {"atoms": 24, "thickness_A": 10.4, "surface_cell": {"a": 3.88, "b": 8.57, "gamma": 90.0}}}, "ground_state": {"method": "r²SCAN", "program": "dft", "energy_above_hull_meV_per_atom": 6, "magnetic_order": "ferromagnetic"}, "notes_on_the_results": {"notes": ["Another cut of this face gives 1.95 J/m², as the mean of its two sides.", "The remaining notes are on the crystal's structure and ground state.", "Another structure of this formula, one built by analogy with a form of MnPd₃, in space group I4/mmm too but with its atoms arranged differently, lies 6 meV per atom below the crystal."]}, "run_times": {"this_property": ["The learned potential PET-OMat, first guess at the structure, which DFT may not use (4 atoms): 8 s on 4 vCPUs (AMD EPYC).", "The learned potential PET-OMat, screening and relaxations of candidate slabs, 3 runs (at most 96 atoms): from 31 s (1 face) to 85 s (13 faces) on 16 vCPUs (AMD EPYC), summing to 2.5 min.", "r²SCAN relaxation in a fixed cell, 4 runs (spin-polarised, cell with vacuum): from 23 s to 62 s (both of those: 12 atoms, 100 k-points, 4 steps) on 16 vCPUs (AMD EPYC), summing to 3.1 min.", "r²SCAN single point, 5 runs (spin-polarised): from 24 s (12 atoms, 196 k-points, cell with vacuum) to 82 s (24 atoms, 98 k-points, cell with vacuum) on 16 vCPUs (AMD EPYC), summing to 4.1 min.", "r²SCAN single point, 3 runs (4 atoms, spin-polarised): from 73 s (3,724 k-points) to 80 s (3,600 k-points) on 4 vCPUs (AMD EPYC), summing to 3.8 min.", "Together these used 2.8 vCPU-hours.", "These runs were for 4 cuts of its faces together."]}}